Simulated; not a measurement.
{"formula": "BaSrTe2", "space_group": "R-3m", "property": "phonon spectrum", "method": {"name": "harmonic phonons by finite displacements in r²SCAN+rVV10", "program": "The DFT code for the forces and phonopy 4.13 for the interpolation, with our own scripts for the force constants and sums", "known_error": "In our tests of r²SCAN on insulators without moments, the highest optical frequency at Γ, without any longitudinal shift, was typically 1.3% from the measured one (91 crystals) and the entropy at 298 K 1.2% (62), with nine in ten within about 6 and 4%, but one soft polar mode was 30% too low."}, "notes": ["The force constants are from frozen waves at 8 distinct wavevectors, on a superlattice that is at least 19 Å across.", "The LO–TO splitting is from Born charges and ε∞ found by perturbation theory with r²SCAN.", "The optical frequencies at Γ are without the shift of the longitudinal modes.", "The sums over the modes are given whether or not the crystal survives to each temperature, and leave out anharmonicity and thermal expansion.", "An instability between the calculated wavevectors could be missed, as could a weak one to a uniform strain.", "The Debye temperature is that of a Debye spectrum with the same mean frequency, and can lie far from the usual one, which rests on the sound waves.", "The dispersion's lines are in the reciprocal axes of the conventional cell, and run from Γ up to the wave that doubles the primitive cell. A point with * is interpolated, which is least sure for the lowest branches, and can make a real mode imaginary. At ζ = 0 the longitudinal modes have their shift for that direction.", "Wavevectors q are in the reciprocal axes of the conventional cell.", "The values leave out spin–orbit coupling.", "The remaining notes are on the crystal's structure and ground state.", "The gap in r²SCAN+rVV10 is typically 20 to 30% too narrow, by our tests.", "With spin–orbit coupling a gap in r²SCAN+rVV10 is usually too narrow, so it needn't be nearer the real one than the gap without."], "structure": {"cell": {"a": 4.836, "c": 23.716}, "sites": [["Ba", "3a", 0, 0, 0], ["Sr", "3b", 0, 0, 0.5], ["Te", "6c", 0, 0, 0.2457]], "relaxed_in": "r²SCAN+rVV10", "starting_structure": "a calculated one from the Alexandria database"}, "values": {"has_imaginary_modes": false, "highest_frequency_cm-1": 157, "optical_frequencies_at_gamma_cm-1": [82, 82, 85, 85, 105, 106, 112, 112, 136], "highest_longitudinal_frequency_at_gamma_cm-1": 157, "frequencies_at_zone_boundary_cm-1": {"q = (0, 1/2, 1)": [45, 46, 70, 83, 85, 85, 85, 105, 112, 114, 118, 134], "q = (0, 0, 3/2)": [46, 46, 51, 51, 63, 68, 98, 98, 112, 112, 140, 155], "q = (1/2, 0, 1/2)": [55, 64, 66, 75, 77, 85, 99, 106, 111, 114, 115, 128]}, "dispersion_cm-1": {"(ζ, 0, 0)": {"ζ = 0": [0, 0, 0, 82, 83, 85, 85, 105, 106, 112, 136, 155], "ζ = 3/8*": [52, 62, 64, 66, 78, 91, 96, 99, 111, 115, 118, 137], "ζ = 3/4": [34, 34, 51, 81, 86, 87, 96, 108, 112, 114, 124, 126], "ζ = 9/8*": [29, 44, 55, 56, 64, 90, 94, 98, 111, 113, 134, 149], "ζ = 3/2": [45, 46, 70, 83, 85, 85, 85, 105, 112, 114, 118, 134]}, "(ζ, ζ, 0)": {"ζ = 0": [0, 0, 0, 82, 83, 85, 85, 105, 106, 112, 136, 155], "ζ = 1/6*": [37, 57, 65, 68, 73, 92, 95, 98, 112, 115, 121, 141], "ζ = 1/4": [50, 60, 61, 81, 88, 92, 96, 97, 114, 116, 117, 125], "ζ = 1/3*": [61, 64, 65, 75, 91, 92, 96, 100, 109, 116, 120, 120], "ζ = 1/2": [45, 46, 70, 83, 85, 85, 85, 105, 112, 114, 118, 134]}, "(0, 0, ζ)": {"ζ = 0": [0, 0, 0, 82, 82, 85, 85, 105, 112, 112, 129, 157], "ζ = 3/8*": [13, 13, 18, 76, 76, 90, 90, 101, 112, 112, 132, 156], "ζ = 3/4*": [25, 25, 35, 68, 68, 92, 94, 94, 112, 112, 136, 156], "ζ = 9/8*": [37, 37, 51, 58, 58, 80, 97, 97, 112, 112, 138, 155], "ζ = 3/2": [46, 46, 51, 51, 63, 68, 98, 98, 112, 112, 140, 155]}}, "density_of_states": {"bin_width_cm-1": 10, "percent_of_modes": [0, 0, 1, 2, 6, 8, 10, 8, 10, 13, 11, 18, 6, 4, 2, 0]}, "mean_frequency_cm-1": 90, "mean_frequency_by_element_cm-1": {"Ba": 84, "Sr": 103, "Te": 86}, "debye_temperature_of_the_mean_frequency_K": 172, "widest_gap_cm-1": 0, "zero_point_energy_meV_per_atom": 16.7, "vibrational_free_energy_meV_per_atom": {"50 K": 15, "100 K": 7, "200 K": -25, "298 K": -68, "600 K": -247, "1000 K": -545}, "vibrational_entropy_J_per_K_mol_atoms": {"50 K": 9.0, "100 K": 21.9, "200 K": 37.8, "298 K": 47.5, "600 K": 64.8, "1000 K": 77.5}, "isochoric_heat_capacity_J_per_K_mol_atoms": {"50 K": 14.8, "100 K": 21.6, "200 K": 24.0, "298 K": 24.5, "600 K": 24.8, "1000 K": 24.9}, "isochoric_specific_heat_at_298_K_J_per_g_K": 0.204, "mean_on_site_force_constant_N_per_m": {"Ba": 63, "Sr": 58, "Te": 61}, "rms_displacement_along_one_axis_at_298_K_Å": {"Ba": 0.111, "Sr": 0.113, "Te": 0.11}, "rms_displacement_along_one_axis_at_0_K_Å": {"Ba": 0.041, "Sr": 0.046, "Te": 0.042}, "rms_displacement_by_axis_at_298_K_Å": {"Ba": {"c": 0.113, "perpendicular to c": 0.11}, "Sr": {"c": 0.111, "perpendicular to c": 0.113}, "Te": {"c": 0.11, "perpendicular to c": 0.11}}}, "ground_state": {"method": "r²SCAN+rVV10", "program": "dft", "energy_above_hull_meV_per_atom": 7, "magnetic_order": "none"}, "notes_on_the_results": {"notes": ["The zone's boundary is listed only where a wave doubles the cell. The softest mode there has 53% of its kinetic energy on Te, 33% on Ba and 14% on Sr.", "The spectrum has no gap wider than 6 cm⁻¹."]}, "run_times": {"this_property": ["r²SCAN+rVV10 single point, 7 runs (4 atoms, 256 k-points): 10 to 27 s each on 4 vCPUs (AMD EPYC), summing to 2.8 min.", "r²SCAN+rVV10 single point, 27 runs: from 8 s (8 atoms, 128 k-points) to 28 s (16 atoms, 64 k-points) on 16 vCPUs, summing to 8.3 min.", "r²SCAN DFPT permittivity and Born charges with their ground state (4 atoms, 108 k-points, further k-points of its own for the field's response): 27 s on 4 vCPUs (AMD EPYC).", "phonopy, phonon spectrum and thermal properties from given force constants (4 atoms): 2 s on 4 vCPUs (AMD EPYC).", "phonopy, phonon density of states from given force constants (4 atoms): 2 s on 4 vCPUs (AMD EPYC).", "phonopy, phonon dispersion from given force constants (4 atoms): 2 s on 4 vCPUs (AMD EPYC).", "Together these used 2.4 vCPU-hours."]}}